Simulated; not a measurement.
{"formula": "K2NbBrCl6", "space_group": "P1", "property": "effective masses", "method": {"name": "r²SCAN+rVV10 without spin–orbit coupling or phonons, as the bare bands' conductivity masses, averaged over each edge's carriers at 300 K", "program": "The DFT code and BoltzTraP2 26.3.1"}, "notes": ["A carrier's mass is the harmonic mean over directions.", "The distance to the next band is the least at one k-point, among the states within 0.1 eV of the edge.", "Values are capped at 50 mₑ. A heavier mass is only rough, and the interpolation's noise can make it far too light."], "caution": "Some of these results are doubtful; see the notes after them.", "values": {"electron_mass_mₑ": 5.2, "electron_masses_by_direction_mₑ": {"at 2° from [1−10]": 2.6, "at 10° from [111]": 7.9, "at 15° from [01−1]": 14}, "electron_density_of_states_mass_mₑ": 7.4, "effective_density_of_conduction_states_at_300_K_per_cm3": 5e+20, "conduction_bottom_at": "Γ", "distance_to_the_next_conduction_band_eV": 0.02, "hole_mass_mₑ": 15, "hole_masses_by_direction_mₑ": {"at 4° from [10−1]": 5.8, "at 21° from [101]": 33, "at 3° from the normal to the ac plane": "over 50"}, "hole_density_of_states_mass_mₑ": 16, "effective_density_of_valence_states_at_300_K_per_cm3": 1.7e+21, "valence_top_at": "Γ", "distance_to_the_next_valence_band_eV": 0.21}, "structure": {"cell": {"a": 6.526, "b": 6.917, "c": 8.659, "alpha": 75.76, "beta": 83.64, "gamma": 62.28}, "sites": [["K", "1a", 0, 0, 0], ["K", "1a", 0.3999, 0.3556, 0.6245], ["Nb", "1a", 0.306, 0.3188, 0.1393], ["Br", "1a", 0.9357, 0.2633, 0.6489], ["Cl", "1a", 0.1166, 0.5915, 0.2948], ["Cl", "1a", 0.2203, 0.0575, 0.3166], ["Cl", "1a", 0.422, 0.5556, 0.9372], ["Cl", "1a", 0.4954, 0.0423, 0.9767], ["Cl", "1a", 0.6518, 0.1974, 0.2791], ["Cl", "1a", 0.9609, 0.4766, 0.9956]], "relaxed_in": "r²SCAN+rVV10", "starting_structure": "a calculated one from the Alexandria database"}, "ground_state": {"method": "r²SCAN+rVV10", "program": "dft", "energy_above_hull_meV_per_atom": 80, "magnetic_order": "none"}, "notes_on_the_results": {"notes": ["Holes, whose edge lies at Γ: 5.83 mₑ at 4° from [10−1], 33.4 at 21° from [101] and 200 at 3° from the normal to the ac plane, with a harmonic mean of 14.5. Their density-of-states mass, with all bands and valleys, is 16.4 mₑ. At the edge's own wavevector, the next band lies 0.24 eV lower. Among the states within 0.1 eV of the edge, that vertical distance falls to about 0.21 eV.", "The remaining notes are on the crystal's structure and ground state.", "The crystal's relaxation moved far from the starting structure.", "Started from a learned potential's guess instead, DFT relaxes the crystal into another form, with space group P1 and 32.42 Å³ per atom, which is 9 meV per atom lower, and which the energy above the hull doesn't count.", "At its size, the gap in r²SCAN+rVV10 is typically 20 to 40% too narrow, by our tests, and can be under half the real one."], "on_the_method": {"known_error": "We have no test on bands as narrow as its electrons' and holes', whose masses depend strongly on the functional, and whose real carriers often hop as small polarons."}}, "run_times": {"this_property": ["r²SCAN+rVV10 single point with band energies, 5 runs (10 atoms, 32 k-points): from 16 s (bands at 76 k-points) to 39 s (bands at 320 k-points) on 16 vCPUs, summing to 1.9 min.", "BoltzTraP2, band interpolation and Boltzmann transport (10 atoms, 6 bands, 431 irreducible k-points): 5 s on 4 vCPUs (AMD EPYC).", "Together these used 32 vCPU-minutes."]}}